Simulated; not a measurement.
{"formula": "Ca3SiO5", "space_group": "P6_3mc", "property": "phonon spectrum", "method": {"name": "harmonic phonons by finite displacements in r²SCAN", "program": "The DFT code for the forces and phonopy 4.13 for the interpolation, with our own scripts for the force constants and sums", "known_error": "In our tests of r²SCAN on insulators without moments, the highest optical frequency at Γ, without any longitudinal shift, was typically 1.3% from the measured one (91 crystals) and the entropy at 298 K 1.2% (62), with nine in ten within about 6 and 4%, but one soft polar mode was 30% too low."}, "notes": ["The force constants are from frozen waves at 4 distinct wavevectors, on a superlattice that is at least 10 Å across.", "The LO–TO splitting is from Born charges and ε∞ found by perturbation theory with r²SCAN.", "The optical frequencies at Γ are without the shift of the longitudinal modes.", "The sums over the modes are given whether or not the crystal survives to each temperature, and leave out anharmonicity and thermal expansion.", "An instability between the calculated wavevectors could be missed, as could a weak one to a uniform strain.", "The Debye temperature is that of a Debye spectrum with the same mean frequency, and can lie far from the usual one, which rests on the sound waves.", "The dispersion's lines are in the reciprocal axes of the conventional cell, and run from Γ up to the wave that doubles the primitive cell. A point with * is interpolated, which is least sure for the lowest branches, and can make a real mode imaginary. At ζ = 0 the longitudinal modes have their shift for that direction.", "The remaining notes are on the crystal's structure and ground state.", "The gap in r²SCAN is typically 20 to 30% too narrow, by our tests."], "values": {"has_imaginary_modes": false, "highest_frequency_cm-1": 994, "optical_frequencies_at_gamma_cm-1": [56, 144, 146, 146, 159, 167, 167, 175, 192, 192, 198, 198, 211, 211, 236, 236, 255, 255, 260, 266, 282, 291, 291, 292, 292, 301, 340, 357, 357, 361, 376, 376, 385, 385, 456, 456, 495, 504, 504, 514, 544, 544, 563, 809, 814, 880, 887, 908, 908, 921, 921], "highest_longitudinal_frequency_at_gamma_cm-1": 994, "frequencies_at_zone_boundary_cm-1": {"M": [81, 95, 117, 123, 128, 155, 163, 171, 173, 185, 186, 192, 202, 202, 216, 219, 225, 228, 236, 244, 250, 252, 255, 267, 270, 282, 289, 314, 317, 331, 358, 361, 365, 371, 388, 394, 403, 447, 473, 504, 507, 509, 533, 540, 558, 574, 812, 814, 879, 882, 905, 915, 926, 993], "A": [89, 89, 89, 89, 130, 130, 149, 149, 149, 149, 153, 153, 210, 210, 210, 210, 237, 237, 241, 241, 241, 241, 263, 263, 305, 305, 305, 305, 330, 330, 367, 367, 367, 367, 423, 423, 423, 423, 482, 482, 529, 529, 529, 529, 541, 541, 832, 832, 908, 908, 913, 913, 913, 913], "L": [98, 98, 124, 124, 136, 136, 150, 150, 174, 174, 184, 184, 204, 204, 216, 216, 232, 232, 242, 242, 252, 252, 252, 252, 293, 293, 302, 302, 312, 312, 366, 366, 386, 386, 421, 421, 427, 427, 492, 492, 514, 514, 525, 525, 534, 534, 833, 833, 890, 890, 913, 913, 936, 936]}, "dispersion_cm-1": {"(ζ, 0, 0)": {"ζ = 0": [0, 0, 0, 56, 144, 146, 146, 159, 167, 168, 175, 192, 192, 198, 198, 211, 211, 236, 248, 255, 255, 260, 266, 282, 291, 291, 292, 301, 333, 340, 357, 357, 361, 376, 385, 385, 396, 456, 486, 495, 504, 514, 544, 544, 563, 567, 809, 814, 880, 887, 908, 908, 921, 994], "ζ = 1/4*": [52, 59, 95, 106, 132, 147, 149, 166, 167, 174, 180, 187, 193, 206, 207, 210, 214, 238, 248, 251, 252, 254, 268, 280, 280, 283, 292, 306, 320, 335, 358, 359, 362, 376, 386, 387, 400, 453, 481, 498, 506, 511, 538, 542, 561, 571, 810, 814, 880, 884, 906, 912, 925, 994], "ζ = 1/2": [81, 95, 117, 123, 128, 155, 163, 171, 173, 185, 186, 192, 202, 202, 216, 219, 225, 228, 236, 244, 250, 252, 255, 267, 270, 282, 289, 314, 317, 331, 358, 361, 365, 371, 388, 394, 403, 447, 473, 504, 507, 509, 533, 540, 558, 574, 812, 814, 879, 882, 905, 915, 926, 993]}, "(ζ, ζ, 0)": {"ζ = 0": [0, 0, 0, 56, 144, 146, 146, 159, 167, 168, 175, 192, 192, 198, 198, 211, 211, 236, 248, 255, 255, 260, 266, 282, 291, 291, 292, 301, 333, 340, 357, 357, 361, 376, 385, 385, 396, 456, 486, 495, 504, 514, 544, 544, 563, 567, 809, 814, 880, 887, 908, 908, 921, 994], "ζ = 1/3*": [92, 118, 118, 128, 137, 137, 168, 168, 179, 185, 185, 201, 205, 205, 217, 217, 226, 232, 235, 235, 246, 246, 256, 266, 276, 276, 296, 296, 316, 327, 357, 362, 362, 389, 389, 393, 397, 467, 467, 495, 506, 506, 525, 556, 556, 563, 813, 813, 880, 880, 904, 926, 926, 987], "ζ = 1/2": [81, 95, 117, 123, 128, 155, 163, 171, 173, 185, 186, 192, 202, 202, 216, 219, 225, 228, 236, 244, 250, 252, 255, 267, 270, 282, 289, 314, 317, 331, 358, 361, 365, 371, 388, 394, 403, 447, 473, 504, 507, 509, 533, 540, 558, 574, 812, 814, 879, 882, 905, 915, 926, 993]}, "(0, 0, ζ)": {"ζ = 0": [0, 0, 0, 56, 144, 146, 146, 167, 167, 175, 192, 192, 198, 198, 211, 211, 232, 236, 236, 255, 255, 260, 266, 282, 291, 291, 292, 292, 301, 354, 357, 357, 376, 376, 385, 385, 438, 456, 456, 504, 504, 514, 529, 544, 544, 563, 814, 829, 887, 908, 908, 921, 921, 929], "ζ = 1/4*": [56, 56, 85, 97, 122, 122, 147, 147, 153, 163, 176, 176, 207, 207, 215, 215, 238, 238, 241, 246, 246, 254, 261, 265, 297, 297, 301, 301, 322, 337, 361, 361, 373, 373, 398, 398, 445, 445, 453, 505, 515, 515, 533, 540, 540, 555, 823, 831, 892, 909, 909, 918, 918, 924], "ζ = 1/2": [89, 89, 89, 89, 130, 130, 149, 149, 149, 149, 153, 153, 210, 210, 210, 210, 237, 237, 241, 241, 241, 241, 263, 263, 305, 305, 305, 305, 330, 330, 367, 367, 367, 367, 423, 423, 423, 423, 482, 482, 529, 529, 529, 529, 541, 541, 832, 832, 908, 908, 913, 913, 913, 913]}}, "density_of_states": {"bin_width_cm-1": 50, "percent_of_modes": [0, 3, 9, 11, 15, 11, 6, 9, 5, 4, 10, 2, 0, 0, 0, 0, 4, 4, 6, 1]}, "mean_frequency_cm-1": 384, "mean_frequency_by_element_cm-1": {"Ca": 232, "Si": 580, "O": 437}, "debye_temperature_of_the_mean_frequency_K": 737, "widest_gap_cm-1": 235, "branch_groups": [{"branches": 46, "range_cm-1": [0, 574], "kinetic_energy_percent": {"O": 54, "Ca": 39}}, {"branches": 2, "range_cm-1": [809, 833], "kinetic_energy_percent": {"O": 86, "Si": 14}}, {"branches": 6, "range_cm-1": [879, 994], "kinetic_energy_percent": {"O": 61, "Si": 39}}], "zero_point_energy_meV_per_atom": 71.5, "vibrational_free_energy_meV_per_atom": {"50 K": 71, "100 K": 70, "200 K": 62, "298 K": 47, "600 K": -36, "1000 K": -200}, "vibrational_entropy_J_per_K_mol_atoms": {"50 K": 0.8, "100 K": 3.9, "200 K": 11.7, "298 K": 18.4, "600 K": 33.1, "1000 K": 45.1}, "isochoric_heat_capacity_J_per_K_mol_atoms": {"50 K": 2.2, "100 K": 7.5, "200 K": 14.9, "298 K": 18.6, "600 K": 22.8, "1000 K": 24.1}, "isochoric_specific_heat_at_298_K_J_per_g_K": 0.733, "mean_on_site_force_constant_N_per_m": {"Ca": 145, "Si": 718, "O": 237}, "rms_displacement_along_one_axis_at_298_K_Å": {"Ca": 0.08, "Si": 0.067, "O": 0.092}, "rms_displacement_along_one_axis_at_0_K_Å": {"Ca": 0.046, "Si": 0.042, "O": 0.059}, "rms_displacement_by_axis_at_298_K_Å": {"Ca": {"c": 0.086, "perpendicular to c": 0.076}, "Si": {"c": 0.078, "perpendicular to c": 0.061}, "O": {"c": 0.103, "perpendicular to c": 0.086}}}, "measured": ["Measured on Ca3SiO5 (phase not stated): heat capacity 171.9 J/(mol K) (single crystal, 298 K).", "Measured on Ca3SiO5 (phase not stated): heat capacity 41.01 cal/(mol K), or 19.07 J/(K·mol of atoms) (298 K).", "Measured on Ca3SiO5 (phase not stated): standard entropy 40.3 cal/(mol K) (298 K).", "Measured on Ca3SiO5 (phase not stated): standard entropy 168.7 J/(mol K) (298 K)."], "structure": {"cell": {"a": 7.193, "c": 5.464}, "sites": [["Ca", "6c", 0.1511, 0.8489, 0], ["Si", "2b", "1/3", "2/3", 0.464], ["O", "2a", 0, 0, 0.2573], ["O", "2b", "1/3", "2/3", 0.161], ["O", "6c", 0.2095, 0.7905, 0.5631]], "relaxed_in": "r²SCAN", "starting_structure": "a calculated one from the Materials Project"}, "ground_state": {"method": "r²SCAN", "program": "dft", "energy_above_hull_meV_per_atom": 28, "magnetic_order": "none"}, "notes_on_the_results": {"notes": ["The zone's boundary is listed only where a wave doubles the cell. The softest mode there has 70% of its kinetic energy on Ca and 24% on O, and moves the atoms mostly along c. Ca moves furthest.", "The remaining notes are on the crystal's structure and ground state.", "Another structure of this formula, one from the Materials Project in space group P-1, lies 12 meV per atom below the crystal."]}, "run_times": {"this_property": ["r²SCAN single point (18 atoms, 96 k-points): 18 s on 4 vCPUs (AMD EPYC).", "r²SCAN single point, 53 runs: from 8 s (18 atoms, 96 k-points) to 30 s (36 atoms, 48 k-points) on 16 vCPUs, summing to 18 min.", "r²SCAN DFPT permittivity and Born charges with their ground state (18 atoms, 80 k-points, further k-points of its own for the field's response): 27 s on 16 vCPUs (Intel Xeon).", "phonopy, phonon spectrum and thermal properties from given force constants (18 atoms): 4 s on 4 vCPUs (AMD EPYC).", "phonopy, phonon density of states from given force constants (18 atoms): 3 s on 4 vCPUs (AMD EPYC).", "phonopy, phonon dispersion from given force constants (18 atoms): 2 s on 4 vCPUs (AMD EPYC).", "Together these used 4.9 vCPU-hours."]}}